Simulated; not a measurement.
{"formula": "Y3Al5O12", "space_group": "Ia-3d", "property": "a dopant's or impurity's charge states, levels and formation energy", "of": {"defect": "Mg on Al's site", "site": ["Al", "16a", 0, 0, 0]}, "series": ["Guests on Al's site in Y3Al5O12 (Ia-3d)", "Mg on Al's site in different crystals"], "results": {"r²SCAN": {"method": {"name": "r²SCAN supercell at one k-point, searched from several starting structures in PBEsol, corrected for its size, and set against HSE06's band edges, with the energies of the states that are stable or nearly so from a larger supercell of 160 atoms", "program": "VASP 6.6.1 for the supercells and the alignment of the band edges, and our DFT code for the host's permittivities, gap in HSE06 and competing phases, with our own scripts for the search, the relaxations and the size correction", "known_error": "As it's run here, 23 levels of single acceptors were 0.20 eV from measured ones on average, or 48% of their mean depth, and mostly too deep. It gave no value for 1 more, which may be the harder ones. The tests of the method as it's run here weren't blind: the calculation, and our rules for which values count, were refined after results on those cases had been seen, though nothing was fitted to them. With earlier builds and no larger supercell, a blind test missed our pass mark on 15 acceptors, whose depths were 0.20 eV from measured ones on average (75% of the mean depth), and mostly too large. Localised holes have come out as much as 0.8 eV too deep, which for Zn in Ga₂O₃ was 108% of the measured depth. Formation energies were checked only for 8 interstitial 3d metals in Si, and were 0.43 eV (16%) from measured ones on average, and mostly too low.", "formation_energies": "They are VASP's, all raised by 0.01 eV, which is our DFT code's difference from it on single points at a charge of −1, each with its own elements. That is because VASP's PAW files here are lighter."}, "values": {"host_band_gap_in_HSE06_eV": 6.25, "stable_charges": [1, 0, -1], "transition_levels": [{"charges": "+1/0", "above_valence_band_eV": null, "below_conduction_band_eV": null}, {"charges": "0/-1", "rests_on": "the carrier's orbital in the distorted cell without it, which avoids self-interaction", "above_valence_band_eV": 1.16, "below_conduction_band_eV": 5.09, "kind": "hole localised at the defect"}], "formation_energy_with_fermi_level_at_valence_band_top_eV": {"+1": 1.67, "0": 1.88, "-1": 3.04}, "formation_energy_with_fermi_level_in_mid_gap_eV": -0.08, "growth_for_these_energies": {"favours_the_defect": "most", "chemical_potentials_from_elements_at_0_K_eV": {"Mg": -4.85, "Al": -6.85}, "in_equilibrium_with": ["O₂ gas at 1000 K and 1 bar", "solid MgO from the Materials Project", "solid YAlO₃ from the Materials Project"]}, "unpaired_electrons": {"+1": 0, "0": 1, "-1": 0}, "capture_of_a_carrier": {"charge_before": 0, "captures": "electron", "zero_phonon_line_eV": 5.09, "relaxation_energy_eV": 1.16, "mean_phonon_energy_meV": 63, "huang_rhys_factor": 18.4, "classical_barrier_to_nonradiative_capture_eV": 3.33, "emission_peak_if_radiative_eV": 3.93, "emission_width_at_300_K_eV": 0.69}, "further_charges_may_be_stable": true}, "bader_charges": {"method": "Bader's partition of r²SCAN's density in our DFT code, on VASP's structures and spins, in units of e. They are usually much smaller than formal charges.", "by_the_cell's_charge": {"+1": {"guest": 1.75, "atom_that_it_replaces": 2.61, "nearest_neighbours": [{"element": "O", "count": 6, "mean_charge": -1.37, "in_the_perfect_crystal": -1.64}]}, "−1": {"guest": 1.76, "atom_that_it_replaces": 2.61, "nearest_neighbours": [{"element": "O", "count": 6, "mean_charge": -1.61, "in_the_perfect_crystal": -1.64}]}}}, "second_code": {"method": "Our DFT code repeated the stable states in r²SCAN as single points on VASP's structures and spins, with its own PAW files and its own energies of the elements. It then searched each for a lower electronic state, with the spin free and the atoms held. The structures, the band edges, any change in a larger supercell and any hydrogen-like estimate are taken from the first calculation, so those aren't checked. For a localised carrier only the closed shell at its structure was repeated, since its energy is taken from that.", "levels_above_valence_band": {"(0/−1)": {"VASP_eV": 1.16, "dft_eV": 1.16, "difference_as_percent_of_the_gap": -0.1}}, "formation_energy_from_the_elements_in_mid_gap": {"VASP_eV": 1.91, "dft_eV": 1.92, "difference_as_percent": 0.5}, "search_by_charge": {"+1": "It found no state more than 0.05 eV lower.", "−1": "It found no state more than 0.05 eV lower."}}}, "HSE06": {"method": {"name": "HSE06 supercell at one k-point, with the atoms relaxed from where r²SCAN left them after a search in PBEsol, and also from where the other hybrid did, and corrected for its size, with r²SCAN's changes of energy in a larger supercell of 160 atoms", "program": "Our DFT code, after the semilocal runs in VASP 6.6.1, with our own scripts for the search, the relaxations and the size correction", "known_error": "As it's run here, 22 levels of single acceptors were 0.12 eV from measured ones on average, or 29% of their mean depth. It gave no value for 2 more, which may be the harder ones. The tests of the method as it's run here weren't blind: the calculation, and our rules for which values count, were refined after results on those cases had been seen, though nothing was fitted to them. It usually binds a localised hole less deeply than the study in r²SCAN does."}, "values": {"host_band_gap_eV": 6.28, "stable_charges": [1, -1], "transition_levels": [{"charges": "+1/-1", "above_valence_band_eV": 0.78, "below_conduction_band_eV": 5.5}], "further_charges_may_be_stable": true}}, "DD-RSH-CAM": {"method": {"name": "DD-RSH-CAM supercell at one k-point, with the atoms relaxed from where r²SCAN left them after a search in PBEsol, and corrected for its size, with r²SCAN's changes of energy in a larger supercell of 160 atoms", "program": "Our DFT code, after the semilocal runs in VASP 6.6.1, with our own scripts for the search, the relaxations and the size correction", "known_error": "As it's run here, 20 levels of single acceptors were 0.53 eV from measured ones on average, or 122% of their mean depth, and mostly too deep. We count that as a miss. It gave no value for 4 more, which may be the harder ones. The tests of the method as it's run here weren't blind: the calculation, and our rules for which values count, were refined after results on those cases had been seen, though nothing was fitted to them. Localised holes have come out over 1 eV too deep, which for Li in MgO is over 150% of the measured depth."}, "values": {"host_band_gap_eV": 8.08, "stable_charges": [1, -1], "transition_levels": [{"charges": "+1/-1", "above_valence_band_eV": 2.0, "below_conduction_band_eV": 6.08}], "further_charges_may_be_stable": true}}}, "formation_energy_from_the_elements_in_mid_gap": {"about": "The guest comes from its element at 0 K, and any atom that it replaces returns to its own, so no compound limits their chemical potentials. The Fermi level is in the middle of HSE06's gap, and each method has its own lowest charge there. The elements have r²SCAN's structures and magnetic orders in each method, but for weak moments and moves worth under 0.05 eV, and any change that r²SCAN found in a larger supercell is added in each. Unless it's noted otherwise, the r²SCAN and rev-vdW-DF2 values are VASP's, shifted by our DFT code's difference from it on single points in r²SCAN. The HSE06 value comes from the same code and supercells as its levels, with no dispersion forces. The rev-vdW-DF2 value comes from single points in VASP on r²SCAN's structures and spins, at each charge within 0.5 eV of the lowest in r²SCAN. HSE06's and rev-vdW-DF2's formation energies haven't been checked against measurements.", "r²SCAN": {"program": "VASP, shifted towards our DFT code", "charge": -1, "energy_eV": 1.92}, "HSE06": {"program": "our DFT code", "charge": -1, "energy_eV": 1.94, "by_charge_with_fermi_level_at_valence_band_top_eV": {"+1": 3.52, "−1": 5.08}}, "rev-vdW-DF2": {"program": "VASP, shifted towards our DFT code", "charge": -1, "energy_eV": 1.82}, "agreement": {"on_the_sign": "they agree", "spread_eV": 0.12, "spread_as_percent_of_the_mean_size": 6}}, "explaining_quantities": {"about": "These are for the first supercell, and the charges that came out stable, except those whose energy is only an estimate. Each functional relaxes from the last one's structure, and stops once it's predicted to gain under 8 meV more (16 in r²SCAN, after its first step), so distances may be a few hundredths of an Å off its own minimum, or still the last one's. One k-point can split bonds that should be equal, by as much as 6% for a soft centre in a narrow gap, and so a splitting of that size doesn't show a real distortion. A guest's move off its site may be false too. Orbitals are Kohn–Sham ones at the supercell's one k-point, which misses the band edges, and count from that functional's own valence-band top with no correction for the cell's charge, so they aren't transition levels. The nearest atoms needn't all be bonded.", "host_band_edges_on_r²SCAN's_structure_with_the_mean_potentials_aligned": {"r²SCAN": {"valence_band_top_eV": 0.0, "conduction_band_bottom_eV": 5.12}, "HSE06": {"valence_band_top_eV": -0.83, "conduction_band_bottom_eV": 5.42}}, "host_static_permittivity_in_r²SCAN_principal_values": [11.2, 11.2, 11.2], "r²SCAN": {"moments_and_shares": "within VASP's atomic spheres", "nearest_atoms_of_the_replaced_atom_Å": {"O": [1.92, 1.92, 1.92, 1.92, 1.92, 1.92]}, "by_charge": {"+1": {"no_atom_moved_in_this_functional": true, "nearest_atoms_Å": {"O": [1.94, 2.02, 2.04, 2.06, 2.11]}, "guest_off_its_site_Å": 0.25, "largest_move_of_a_host_atom_Å": 0.96, "the_cell's_moment_μB": 0, "highest_filled_orbital": {"eV": -0.06, "percent_on_the_guest": 0}, "lowest_empty_orbital": {"eV": 3.35, "percent_on_the_guest": 0}}, "0": {"nearest_atoms_Å": {"O": [1.99, 2.03, 2.03, 2.04, 2.04, 2.22]}, "guest_off_its_site_Å": 0.09, "largest_move_of_a_host_atom_Å": 0.24, "percent_of_the_trapped_carrier_on_the_guest": 0}, "-1": {"no_atom_moved_in_this_functional": true, "nearest_atoms_Å": {"O": [2.05, 2.05, 2.05, 2.05, 2.05, 2.05]}, "guest_off_its_site_Å": 0.0, "largest_move_of_a_host_atom_Å": 0.14, "the_cell's_moment_μB": 0, "highest_filled_orbital": {"eV": 0.04, "percent_on_the_guest": 0}, "lowest_empty_orbital": {"eV": 5.4, "percent_on_the_guest": 0}}}}, "HSE06": {"moments_and_shares": "Hirshfeld's and Voronoi's, in our DFT code", "nearest_atoms_of_the_replaced_atom_Å": {"O": [1.92]}, "by_charge": {"+1": {"nearest_atoms_Å": {"O": [1.94, 2.01, 2.05, 2.07, 2.12]}, "guest_off_its_site_Å": 0.26, "largest_move_of_a_host_atom_Å": 0.98, "the_cell's_moment_μB": 0, "highest_filled_orbital": {"eV": -0.08, "percent_on_the_guest": 0}, "lowest_empty_orbital": {"eV": 5.37, "percent_on_the_guest": 0}}, "-1": {"no_atom_moved_in_this_functional": true, "nearest_atoms_Å": {"O": [2.05, 2.05, 2.05, 2.05, 2.05, 2.05]}, "guest_off_its_site_Å": 0.0, "largest_move_of_a_host_atom_Å": 0.14, "the_cell's_moment_μB": 0, "highest_filled_orbital": {"eV": 0.03, "percent_on_the_guest": 0}, "lowest_empty_orbital": {"eV": 6.59, "percent_on_the_guest": 0}}}}, "DD-RSH-CAM": {"moments_and_shares": "Hirshfeld's and Voronoi's, in our DFT code", "nearest_atoms_of_the_replaced_atom_Å": {"O": [1.92, 1.92, 1.92, 1.92, 1.92, 1.92]}, "by_charge": {"+1": {"nearest_atoms_Å": {"O": [1.94, 2.01, 2.05, 2.07, 2.12]}, "guest_off_its_site_Å": 0.25, "largest_move_of_a_host_atom_Å": 0.97, "the_cell's_moment_μB": 0, "highest_filled_orbital": {"eV": -0.07, "percent_on_the_guest": 0}, "lowest_empty_orbital": {"eV": 7.64, "percent_on_the_guest": 0}}, "-1": {"nearest_atoms_Å": {"O": [2.06, 2.06, 2.06, 2.06, 2.06, 2.06]}, "guest_off_its_site_Å": 0.0, "largest_move_of_a_host_atom_Å": 0.15, "the_cell's_moment_μB": 0, "highest_filled_orbital": {"eV": -0.01, "percent_on_the_guest": 0}, "lowest_empty_orbital": {"eV": 8.38, "percent_on_the_guest": 0}}}}}, "structure": {"host": {"relaxed_in": "r²SCAN", "relaxed_by": "our DFT code", "cell": {"a": 12.01}, "sites": [["Y", "24c", 0.125, 0, 0.25], ["Al", "16a", 0, 0, 0], ["Al", "24d", 0.375, 0, 0.25], ["O", "96h", 0.0307, 0.0504, 0.649]], "starting_structure": "a measured one from the Crystallography Open Database"}, "defect_in_r²SCAN": {"supercell_vectors_Å": [[6.005, 6.005, -6.005], [6.005, 6.005, 6.005], [6.005, -6.005, -6.005]], "the_16_nearest_atoms_from_the_guest_by_charge_Å": {"+1": [["O", 0.55, 1.85, -0.05], ["O", 0.3, -0.86, -1.71], ["O", -0.59, -0.45, 1.88], ["O", -1.97, 0.2, -0.5], ["O", 1.81, -0.47, 0.86], ["O", -0.76, -1.67, 1.02], ["Al", 1.43, -0.15, -2.86], ["Al", -0.12, 2.94, -1.26], ["Y", -1.6, -0.15, -2.81], ["Y", 2.92, 1.41, 0.26], ["Al", -3.06, 1.39, 0.2], ["Y", 0.0, -3.1, -1.37], ["Al", 2.97, -1.61, 0.21], ["O", 2.5, 1.08, -2.17], ["Y", 1.47, -0.2, 3.19], ["O", -1.3, 2.27, -2.38]], "0": [["O", 0.33, -0.68, -1.84], ["O", 1.83, -0.35, 0.79], ["O", -1.91, 0.39, -0.56], ["O", 0.63, 1.92, -0.26], ["O", -0.72, -1.85, 0.47], ["O", -0.51, 0.78, 2.01], ["Y", -0.05, -2.96, -1.42], ["Y", -1.54, -0.01, -2.93], ["Y", 2.94, 1.52, 0.09], ["Al", 1.46, 0.01, -2.98], ["Al", 2.99, -1.48, 0.1], ["Al", -0.03, 3.05, -1.43], ["Y", -3.03, -1.48, 0.07], ["Al", -0.06, -3.02, 1.59], ["Y", 1.52, -0.06, 3.07], ["Al", -3.08, 1.52, 0.07]], "-1": [["O", -0.69, -1.89, 0.38], ["O", -0.38, 0.7, 1.89], ["O", 1.89, -0.38, 0.69], ["O", 0.38, -0.7, -1.89], ["O", -1.89, 0.38, -0.7], ["O", 0.69, 1.89, -0.38], ["Y", 1.49, 0.01, 2.98], ["Y", 0.01, 2.98, 1.49], ["Y", 2.98, 1.49, 0.01], ["Y", -0.01, -2.98, -1.49], ["Y", -2.98, -1.49, -0.01], ["Y", -1.49, -0.01, -2.98], ["Al", 1.5, -0.01, -3.04], ["Al", -1.5, 0.01, 3.04], ["Al", -3.04, 1.5, -0.02], ["Al", -0.01, -3.04, 1.5]]}}}, "notes": {"on all the methods": ["Charges from +1 to −1 were calculated, in a supercell of 80 atoms whose images lie 10.4 Å apart. There, at one mean-value k-point, away from Γ, VASP relaxed 55 defect structures with PBEsol, and then, with r²SCAN, the best at each charge that the defect held. A relaxation stops, often at its first step in the second functional, once it is predicted to gain under 4 meV more in the first or 8 meV in the second (16 after its first step), and that gain is counted. One that runs out of steps may have up to 50 meV left. The size correction (after Kumagai and Oba) uses a static permittivity of 11.2. Of the structures in PBEsol, 16 began from random distortions on the reported site, at charges of +1 and −1, and six of these came to no usable end. Where PBEsol left other forms near the best there, the lowest few were relaxed in r²SCAN too. That stage found no clearly lower state that is counted. Each of two sites of Al had its own search through the charges. The numbers here are for the site Al1, on which the defect costs least in r²SCAN, to within 0.05 eV, at a charge of 0.", "The levels on the other site are only for information, and are from r²SCAN's energies in the first supercell, counted from HSE06's valence-band top. On Al2 it costs 0.40 eV more in mid-gap, and has (+2/0) unsettled at 0.48 eV; (0/−1) at 1.36 eV.", "The search didn't go past a charge of +1, at which two O are bonded to each other. Such a state can often take a further hole, so a higher charge may be stable.", "This Mg has no valence electron left to give once the defect's charge is −1, so at +1 the further holes are on the host's atoms.", "Only the nearest neighbours are listed, so longer bonds may be left out.", "An element's sites are numbered in the order in which the structure lists them.", "Every value leaves out spin–orbit coupling, which in r²SCAN hardly changes the host's gap.", "The host was relaxed with its symmetry kept. On a coarser k-mesh that both codes took, VASP's gap with the supercell's PAW files differs from our DFT code's in HSE06 by +0.012 eV (+0.2%).", "DD-RSH-CAM's share of exact exchange comes from the electronic permittivity in r²SCAN, and wasn't made self-consistent. Fitted to the screening in the random-phase approximation on r²SCAN's bands, its inverse range is 1.45 Å⁻¹.", "The search can still miss a lower structure. In 91 settled defects of a random sample, twelve further random starting structures at each charge that they held lowered the least energy at some Fermi level by over 0.1 eV in 11, in r²SCAN's first supercell. The median of those falls was 0.4 eV (17% of the gap), and the largest 1.9 eV. Counting unstable charges too, 27 of 424 states fell by over 0.1 eV. This record's values include no such further random structures.", "To scale any error here, 0.1 eV is 1.6% of this crystal's gap in HSE06. The tests and other runs of ours that the methods' notes cite mostly used earlier builds of the programs."], "on r²SCAN": ["Aligned by the mean electrostatic potential, HSE06's valence-band top lies 0.83 eV below r²SCAN's, and its conduction-band bottom 0.31 eV above r²SCAN's, whose gap is 5.12 eV with the supercell's settings. Unless it is said below, a deep level stays put while those edges move, so its depth changes by that edge's shift.", "With r²SCAN, VASP also relaxed the states that are stable or nearly so in a larger supercell, of 160 atoms whose images lie 12.0 Å apart, and corrected them likewise. That changed their energies by −0.02 eV at +1, 0.00 eV at 0 with the hole trapped, −0.01 eV at 0 with the hole trapped in another way and −0.03 eV at −1. The results include those changes, while the structures and the relaxation that follows a capture are the first cell's. Any other charge takes the change of the nearest one that was repeated without a trapped carrier. Counting from the valence-band top, the first cell alone gave (+1/0) unsettled at 0.20 eV; (0/−1) at 1.19 eV.", "The level (+1/0) isn't settled, since if the localised hole comes out too deep, it comes out too near the valence band. The crossing (+1/−1) doesn't depend on that, and lies 0.69 eV above the valence-band top. At the level (0/−1) the hole is localised on a single O (one with 1 Al, 1 Mg and 2 Y neighbours). Its energy is taken from the orbital that it empties, in the distorted cell with that orbital filled, since r²SCAN would spread it out, and moves with the valence-band top from r²SCAN to HSE06.", "At a charge of −1, it has 6 O at 2.05 Å, where Al had 6 O at 1.92 Å. At a charge of 0 the defect has the localised hole. 66% of its orbital is on one O, with 9% on another O nearby. The first O's bond to Al, of 1.75 Å, lengthens by 0.06 Å, its bond to Mg, of 2.05 Å, lengthens by 0.17 Å, and its 2 bonds to Y, of 2.27 to 2.35 Å, lengthen by between 0.08 and 0.16 Å.", "At a charge of 0 the defect can capture an electron from the conduction-band bottom, which frees 5.09 eV. The atoms then move, by 2.0 amu^½ Å in mass-weighted distance, and give 1.16 eV to phonons, so the emission peaks at 3.93 eV. Of that relaxation, 0.38 eV is the correction for the cell's size, mostly for the ions' polarisation beyond it. The motion and its forces are only those within the cell. By the forces that set off that motion, the phonons' mean energy is 63 meV, and so the Huang–Rhys factor is 18. That makes the band 0.64 eV wide at half its height in the cold, and 0.69 eV at 300 K. The two states' parabolas cross 3.3 eV up, which is the classical barrier to capture without light. Any error in HSE06's gap passes into these energies. Stiff modes rule the phonons' mean energy, so the Huang–Rhys factor is a lower bound. The electron is taken from its band's edge, though by this method it first traps itself in this crystal, by perhaps 0.25 eV, which would lower the zero-phonon line by as much. In our tests of an earlier version of this method in GaN, emission peaks were 0.15 to 0.9 eV too low, or 4 to 26% of its gap.", "By this method a hole also traps itself in the perfect crystal, by 0.66 eV, so no more than the rest of its depth binds it to the defect.", "These numbers aren't settled, and are only for information. Counted from the valence-band top, the runs put the level (+1/0) at 0.21 eV.", "O₂ is taken as no richer than at 1000 K and 1 bar, and all else is at 0 K. With the Fermi level less than 3.21 eV below the conduction-band bottom its energy is below zero, so it would form until it had pushed the Fermi level back.", "The charge 0 may not be stable, since its hole moves with a band edge that may lie far beyond HSE06's. HSE06 often makes so wide a gap too narrow, by a few tenths of an eV or, in the widest, by over 2 eV, so levels may lie further from one edge or both than is given, and one just inside the true gap may be missed. The edges' error also passes into the formation energies of charged states, and of those with a shallow or localised carrier.", "The chemical potentials rest on energies at 0 K in r²SCAN, by our DFT code, of the elements, the host and any competing phases, each relaxed within its symmetry and searched for lower magnetic states in small cells. Those phases were picked from lists of known and predicted crystals by earlier calculations and learned potentials' estimates, so one may have been missed. Unmeasured cells that seem to be only the host with a little of the guest weren't counted.", "Between the charges +1 and −1 this Mg's Bader charge changes by only 0.01 e, so the carriers that make that difference probably lie mostly on the host's atoms."], "on HSE06": ["Our DFT code then relaxed the perfect cell and five of the defect's structures in HSE06, on the same lattice. The perfect cell's atoms moved by up to 0.01 Å, which gained 0.02 eV, and the defect's structures were given the same moves beforehand. The valence-band top and the gap of 6.28 eV are HSE06's by our DFT code for the crystal's own cell, whose atoms were relaxed likewise, but on a k-mesh and with its symmetry kept. That widened the gap by 0.03 eV.", "At each structure's end our DFT code searched for a lower electronic state, with the net spin free. The atoms were held in that search, so it can miss a state that is lower only once they have moved. For the states that count it found none more than 0.03 eV lower.", "At a charge of 0 the defect was also relaxed from the structure and spin that it has in DD-RSH-CAM, which gave no clearly lower state that it holds tightly.", "With r²SCAN, VASP also relaxed the states that are stable or nearly so in a larger supercell, of 160 atoms whose images lie 12.0 Å apart, and corrected them likewise. That changed their energies by −0.02 eV at +1, −0.01 eV at 0 and −0.03 eV at −1. HSE06 wasn't run in that cell, and its energies at those charges are given the same changes. Any other charge takes the change of the nearest one that was repeated without a trapped carrier. Where its own hole is spread and not trapped, that state takes the change of the one without it.", "As the Fermi level rises through the gap, the defect's charge goes from +1 to −1. (+1/−1) lies 0.78 eV above the valence-band top and 5.50 eV below the conduction-band bottom. It takes more than one electron at once (negative U), and there the charge 0 lies 0.23 eV higher.", "Counting from the valence-band top, the study from r²SCAN's energies, in HSE06's gap of 6.25 eV on r²SCAN's structure, has (+1/0) unsettled at 0.21 eV; (0/−1) at 1.16 eV. That study's energy at a charge of 0 isn't plain r²SCAN's, whose self-interaction tends to spread a carrier. The trapped hole's energy is taken from its orbital, as calculated in the same structure without that carrier.", "The defect's own relaxation in HSE06 gained 0.04 eV at +1, 0.00 eV at 0 and 0.00 eV at −1. With self-interaction taken out, the study in r²SCAN traps a hole 1.16 eV from the valence-band top, at a charge of 0. Methods can differ by half an eV or more on such a carrier, even on one structure.", "The following capture's numbers are only for information, and aren't settled, since one of its two states isn't counted as stable. At a charge of 0 the defect can capture an electron from the conduction-band bottom, which frees 5.73 eV. The atoms then move, by 2.2 amu^½ Å in mass-weighted distance, and give 1.24 eV to phonons, so the emission peaks at 4.49 eV. Of that relaxation, 0.38 eV is the correction for the cell's size, mostly for the ions' polarisation beyond it. The motion and its forces are only those within the cell. By the forces that set off that motion, the phonons' mean energy is 63 meV, and so the Huang–Rhys factor is 20. That makes the band 0.66 eV wide at half its height in the cold, and 0.72 eV at 300 K. The two states' parabolas cross 4.1 eV up, which is the classical barrier to capture without light. Any error in HSE06's gap passes into these energies. This capture is at the level (0/−1), 0.55 eV above the valence-band top and 5.73 eV below the conduction-band bottom. That isn't among the levels above, since the state at a charge of 0 misses being stable by 0.23 eV where it comes nearest.", "HSE06 often makes so wide a gap too narrow, by a few tenths of an eV or, in the widest, by over 2 eV, so levels may lie further from one edge or both than is given, and one just inside the true gap may be missed."], "on DD-RSH-CAM": ["Our DFT code then relaxed the perfect cell and four of the defect's structures in DD-RSH-CAM, on the same lattice. The perfect cell's atoms moved by up to 0.02 Å, which gained 0.08 eV, and the defect's structures were given the same moves beforehand. The valence-band top and the gap of 8.08 eV are DD-RSH-CAM's by our DFT code for the crystal's own cell, whose atoms were relaxed likewise, but on a k-mesh and with its symmetry kept. That widened the gap by 0.01 eV. DD-RSH-CAM's share of exact exchange falls from 100% at short range to 29% at long range, which is the inverse of the crystal's electronic permittivity, and is half way between at 0.3 Å.", "At each structure's end our DFT code searched for a lower electronic state, with the net spin free. The atoms were held in that search, so it can miss a state that is lower only once they have moved. For the states that count it found none more than 0.03 eV lower.", "With r²SCAN, VASP also relaxed the states that are stable or nearly so in a larger supercell, of 160 atoms whose images lie 12.0 Å apart, and corrected them likewise. That changed their energies by −0.02 eV at +1, −0.01 eV at 0 and −0.03 eV at −1. DD-RSH-CAM wasn't run in that cell, and its energies at those charges are given the same changes. Any other charge takes the change of the nearest one that was repeated without a trapped carrier. Where its own hole is spread and not trapped, that state takes the change of the one without it.", "As the Fermi level rises through the gap, the defect's charge goes from +1 to −1. (+1/−1) lies 2.00 eV above the valence-band top and 6.08 eV below the conduction-band bottom. It takes more than one electron at once (negative U), and there the charge 0 lies 0.14 eV higher.", "Counting from the valence-band top, the study from r²SCAN's energies, in HSE06's gap of 6.3 eV, has (+1/0) unsettled at 0.21 eV; (0/−1) at 1.16 eV. That puts (0/−1) 5.09 eV below HSE06's conduction-band bottom. That study's energy at a charge of 0 isn't plain r²SCAN's, whose self-interaction tends to spread a carrier. The trapped hole's energy is taken from its orbital, as calculated in the same structure without that carrier.", "At a charge of −1, it has 6 O at 2.06 Å, where Al had 6 O at 1.92 Å.", "The defect's own relaxation in DD-RSH-CAM gained 0.08 eV at +1, 0.87 eV at 0 and 0.01 eV at −1. With self-interaction taken out, the study in r²SCAN traps a hole 1.16 eV from the valence-band top, at a charge of 0. Methods can differ by half an eV or more on such a carrier, even on one structure.", "The following capture's numbers are only for information, and aren't settled, since one of its two states isn't counted as stable. At a charge of 0 the defect can capture an electron from the conduction-band bottom, which frees 6.21 eV. The atoms then move, by 2.6 amu^½ Å in mass-weighted distance, and give 1.61 eV to phonons, so the emission peaks at 4.60 eV. Of that relaxation, 0.42 eV is the correction for the cell's size, mostly for the ions' polarisation beyond it. The motion and its forces are only those within the cell. By the forces that set off that motion, the phonons' mean energy is 63 meV, and so the Huang–Rhys factor is 26. That makes the band 0.75 eV wide at half its height in the cold, and 0.82 eV at 300 K. The two states' parabolas cross 3.3 eV up, which is the classical barrier to capture without light. Any error in DD-RSH-CAM's gap passes into these energies. This capture is at the level (0/−1), 1.86 eV above the valence-band top and 6.21 eV below the conduction-band bottom. That isn't among the levels above, since the state at a charge of 0 misses being stable by 0.14 eV where it comes nearest. In that state, with one unpaired electron and 81% of the atoms' spin on one O, it has 6 O at 1.98 to 2.22 Å, where Al had 6 O at 1.92 Å.", "In our tests on oxides of Zn, Cd or main-group metals, DD-RSH-CAM's gap was usually wider than the measured one, in nine of them by 0.7 eV on average. So this gap may be too wide, and levels may lie nearer one edge or both than is given."]}, "run_times": ["HSE06 single point, with a search for lower states, in our DFT code, 2 runs (80 atoms): 205 to 319 s each on 8 vCPUs (AMD EPYC, Intel Xeon).", "HSE06 relaxation, with a search for lower states, in our DFT code, 6 runs (80 atoms): 130 to 2,378 s each on 8 vCPUs (AMD EPYC, Intel Xeon).", "HSE06 band edges of the host in our DFT code (80 atoms): 66 s on 16 vCPUs (AMD EPYC).", "HSE06 relaxation of the host's own cell in our DFT code (80 atoms): 94 s on 8 vCPUs (AMD EPYC).", "HSE06 band edges of the host in our DFT code (80 atoms): 434 s on 8 vCPUs (Intel Xeon).", "DD-RSH-CAM single point, with a search for lower states, in our DFT code, 2 runs (80 atoms): 304 to 325 s each on 8 vCPUs (AMD EPYC, Intel Xeon).", "DD-RSH-CAM relaxation, with a search for lower states, in our DFT code, 5 runs (80 atoms): 237 to 5,867 s each on 8 vCPUs (AMD EPYC, Intel Xeon).", "DD-RSH-CAM band edges of the host in our DFT code (80 atoms): 80 s on 16 vCPUs (AMD EPYC).", "DD-RSH-CAM relaxation of the host's own cell in our DFT code (80 atoms): 570 s on 8 vCPUs (Intel Xeon).", "DD-RSH-CAM band edges of the host in our DFT code (80 atoms): 540 s on 8 vCPUs (Intel Xeon).", "HSE06 single point of a reference in our DFT code, 2 runs (1 to 2 atoms): 11 to 24 s each on 8 vCPUs (AMD EPYC).", "r²SCAN single point, with a search for lower states, in our DFT code, 4 runs (80 atoms): 51 to 143 s each on 8 vCPUs (Intel Xeon).", "r²SCAN single point of a reference in our DFT code, 2 runs (1 to 2 atoms): 3 to 4 s each on 8 vCPUs (AMD EPYC)."]}